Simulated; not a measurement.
{"formula": "Rb3Bi2PaO9", "space_group": "P-3m1", "property": "relaxed structure and formation energy", "method": {"name": "r²SCAN", "program": "dft", "known_error": "On compounds of Pa to Cm in our tests, with or without rVV10, it missed over 50 measured formation enthalpies by 0.07 to 0.08 eV per atom and 147 volumes by 2.2% on average. Its competing phases and elements may have used any of our builds. Put on one zero, their energies agreed within 0.13 meV per atom in nine of ten, but about one magnetic run in fifty ended in another state."}, "notes": ["A learned potential took the relaxation's first steps, and DFT finished it. No distortion of lower symmetry was looked for, except any that an order of spins or orbitals brings, so the crystal may be unstable against one.", "The values with spin–orbit coupling rest on a further run, with no atom moved. All the others leave it out. With Pa to Cm we haven't tested the coupling's effect on the formation energy against measurement, and it can differ much between functionals and between programs.", "The hull is built from a list of measured and predicted phases of these elements, in the same method. Most of those were relaxed by a learned potential and then loosely by DFT, which in a few left the potential's cell as it was.", "In our tests the cohesive energies of Th to Cm missed by up to 1 eV per atom.", "Without spin–orbit coupling, which lowers free atoms of Tl, Pb, Bi and Po, the cohesive energy is too high.", "A label such as Rb1 counts that element's sites, in the structure's order.", "The formation energy is relative to bcc Rb, rhombohedral Bi, tetragonal Pa and O₂ molecules.", "Our list of phases has no other structure of this formula, so none was compared.", "Few compounds of Pa have been made, so a missing competing phase is likelier than usual.", "Protactinium has no stable isotope, so this crystal is radioactive.", "Its two gaps alone don't show whether spin–orbit coupling has inverted the bands.", "Where empty 5f levels set the gap, that in r²SCAN can be far narrower than a hybrid functional's, and we haven't tested it against measurement."], "caution": "Some of these results are doubtful; see the notes after them.", "values": {"formation_energy_eV_per_atom": -1.945, "energy_above_hull_meV_per_atom": 30, "cohesive_energy_eV_per_atom": 4.53, "band_gap_eV": 0.12, "gap_is_direct": false, "least_direct_gap_eV": 0.23, "density_g_per_cm3": 7.46, "volume_Å3_per_atom": 15.56, "magnetic_order": "none", "formation_energy_with_spin_orbit_eV_per_atom": -1.89, "band_gap_with_spin_orbit_eV": 0.07, "least_direct_gap_with_spin_orbit_eV": 0.07, "dimensions_of_bonding": 3, "is_polar": false, "nearest_neighbours_Å": {"Bi–O": 2.12, "Pa–O": 2.16, "Rb–O": 2.99}, "neighbours": {"Rb1": "12 O (6 at 3.01 and 6 at 3.02 Å) [RbO₁₂ cuboctahedron]", "Rb2": "12 O (3 at 2.99, 6 at 3.02 and 3 at 3.06 Å) [RbO₁₂ cuboctahedron]", "Bi": "6 O at 2.12 Å [BiO₆ octahedron]", "Pa": "6 O at 2.16 Å [PaO₆ octahedron]", "O1": "2 Bi at 2.12 Å (180° apart) and 4 Rb (2 at 2.99 and 2 at 3.02 Å)", "O2": "1 Bi at 2.12 Å, 1 Pa at 2.16 Å and 4 Rb (1 at 3.01, 2 at 3.02 and 1 at 3.06 Å)"}, "shortest_distances_of_other_pairs_Å": {"Rb–Bi": 3.64, "Rb–Pa": 3.7}, "lowest_mixture_of_other_formulas": [{"formula": "Rb2BiPaO6", "space_group": "Fm-3m", "share_of_atoms": 0.667, "formation_energy_eV_per_atom": -2.33, "structure_is_from": "our own calculations"}, {"formula": "RbBiO3", "space_group": "R-3", "share_of_atoms": 0.333, "formation_energy_eV_per_atom": -1.264, "structure_is_by_analogy": true}], "energy_above_that_mixture_meV_per_atom": 30}, "structure": {"cell": {"a": 6.032, "c": 7.409}, "sites": [["Rb", "1a", 0, 0, 0], ["Rb", "2d", "1/3", "2/3", 0.3276], ["Bi", "2d", "1/3", "2/3", 0.8364], ["Pa", "1b", 0, 0, 0.5], ["O", "3e", 0.5, 0, 0], ["O", "6i", 0.1683, 0.8317, 0.6695]], "relaxed_in": "r²SCAN", "before_relaxation": {"source": "a calculated one from the Alexandria database", "space_group": "P-3m1", "cell": {"a": 6.136, "c": 7.537}, "sites": [["Rb", "1a", 0, 0, 0], ["Rb", "2d", "1/3", "2/3", 0.3266], ["Bi", "2d", "1/3", "2/3", 0.8333], ["Pa", "1b", 0, 0, 0.5], ["O", "3e", 0.5, 0, 0], ["O", "6i", 0.1667, 0.8333, 0.6653]]}}, "notes_on_the_results": {"notes": ["With a gap as narrow as this crystal's, r²SCAN can put the wrong valley lowest, as it does in Ge.", "Through its 6 O, Bi shares corners with 3 Bi (Bi–O–Bi 180°) and 3 Pa. Through its 6 O, Pa shares corners with 6 Bi. That count leaves out Rb.", "No moments survive from a start with parallel spins.", "The band gap is indirect, from A to Γ. The least direct gap lies at Γ."]}, "run_times": {"relaxation_and_ground_state": ["The learned potential PET-MAD, first guess at the structure, which DFT may not use (15 atoms): 14 s on 4 vCPUs (AMD EPYC).", "r²SCAN single point, 5 runs (15 atoms): from 9 s (4×4×4 k-mesh, light settings) to 21 s (144 k-points) on 4 vCPUs (Intel Xeon), summing to 77 s.", "r²SCAN relaxation (15 atoms, 144 k-points, 6 steps): 15 s on 16 vCPUs (Intel Xeon).", "r²SCAN single point with band energies (15 atoms, 5×5×5 k-mesh, bands at 74 k-points): 9 s on 16 vCPUs (Intel Xeon).", "r²SCAN single point with band energies (15 atoms, 5×5×5 k-mesh, bands at 6 k-points): 19 s on 4 vCPUs (Intel Xeon).", "r²SCAN+SOC single point with band energies, 2 runs (15 atoms, 4×4×4 k-mesh): 9 s (bands at 10 k-points) and 16 s (with a search for the band edges over many further k-points) on 16 vCPUs (Intel Xeon).", "Together these used 20 vCPU-minutes."]}}